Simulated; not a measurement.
{"formula": "LiHoF4", "space_group": "I4_1/a", "property": "refractive index and optical absorption", "method": {"name": "r²SCAN by independent particles, moved to HSE06's gap, without excitons, local fields, phonons or spin–orbit coupling", "program": "our DFT code", "known_error": "We have no test with 4f electrons held in the core, and in our tests on 54 other crystals with direct gaps over 1.2 eV, it missed the refractive index measured below the gap by 3% on average."}, "notes": ["The 4f electrons of Ho are held in the core, so every transition from or to them is missing, and the real crystal can absorb light below these onsets.", "The onsets rest on HSE06's gap, which is too narrow in such halides, and leave out excitons, which lower a real edge and so take back part of that error. In our tests on five, that gap lay from 1.5 eV under the measured edge of absorption to 0.3 above it.", "The remaining notes are on the crystal's structure and ground state.", "Ho is calculated as trivalent, with its 4f electrons held in the core, so their moment and levels are left out. Its PAW file is pslibrary's, regenerated with an added f projector that was set by agreement with VASP.", "The gap in r²SCAN is usually too narrow, but the 4f levels that are left out, above all Pr's and Tb's, can really lie inside a wide gap, and make the real one narrower still."], "values": {"refractive_index_at_long_wavelengths": 1.48, "electronic_permittivity": 2.2, "refractive_index_at_589_nm": 1.49, "refractive_index_at_589_nm_by_polarisation": {"across c": 1.49, "along c": 1.5}, "birefringence_at_long_wavelengths": 0.012, "birefringence_at_589_nm": 0.012, "abbe_number": 110, "onset_of_direct_absorption_at_1_per_μm_eV": 10.31, "onset_above_band_gap_eV": 0.03, "onset_of_direct_absorption_at_10_per_μm_eV": 10.8, "direct_absorption_at_589_nm_per_μm": 0, "efficiency_of_an_ideal_solar_cell_0.5_μm_thick_by_direct_absorption_percent": 0.0}, "measured": ["Measured: refractive index 1.464 (scheelite, in the basal plane).", "Measured: refractive index 1.498 (single crystal, at 589 nm, along c)."], "structure": {"origin_choice": 2, "cell": {"a": 5.135, "c": 10.622}, "sites": [["Li", "4a", 0, 0.25, 0.125], ["Ho", "4b", 0, 0.25, 0.625], ["F", "16f", 0.1648, 0.0317, 0.7939]], "relaxed_in": "r²SCAN", "starting_structure": "a calculated one, made by putting other elements into a structure from the Materials Project or the Crystallography Open Database and relaxing it with the learned potential PET-OMat"}, "ground_state": {"method": "r²SCAN", "program": "our DFT code", "energy_above_hull_meV_per_atom": 0, "magnetic_order_without_4f_moments": "none"}, "notes_on_the_results": {"notes": ["Every transition is moved up by 1.39 eV, which makes the least direct gap 10.28 eV, as in HSE06. That is also its band gap.", "The transition across r²SCAN's least direct gap, at Γ, is allowed: its Kane energy 2|p|²/m is 2.88 eV, as a mean over polarisations (0.00 across c and 8.6 along c). Another strong transition lies only 0.05 eV higher, and isn't counted.", "The polarisations' onsets lie close together: their spread, from where one reaches 1 per μm to where all do, is 0.05 eV.", "Up to 17 eV, the mean ε₂, smoothed by 0.1 eV, has a peak of 3.9 at 14.0 eV."]}, "run_times": {"this_property": ["Our DFT code, HSE06 single point with band energies (12 atoms, 4×4×4 k-mesh, bands at 1 k-point): 17 s on 16 vCPUs (Intel Xeon).", "Our DFT code, r²SCAN single point with independent-particle optics (12 atoms, 128 k-points, 94 bands, k·p interpolation between the k-points): 21 s on 4 vCPUs (AMD EPYC).", "Our DFT code, r²SCAN single point with independent-particle optics (12 atoms, 128 k-points, 1 k-point for the optics, 39 empty bands): 10 s on 4 vCPUs (Intel Xeon).", "Together these used 6.6 vCPU-minutes."]}}